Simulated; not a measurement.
{"formula": "FeNi6Pt2", "space_group": "C2/m", "property": "plasma frequency and Fermi velocity", "method": {"name": "r²SCAN", "program": "The DFT code and BoltzTraP2 26.3.1", "known_error": "In our tests on 28 metals, its plasma frequencies missed the measured ones by 13% in the median and were mostly too high, most of all in the magnets Fe and FeSn, at 1.7 and 2.6 times the measured."}, "notes": ["BoltzTraP2 interpolated the bands from 3958 irreducible k-points. The sums over the Fermi surface are at 300 K, without spin–orbit coupling. The plasma frequency is Drude's, unscreened. All electrons are taken to have one mean free path λ, which isn't calculated. Correlations that make electrons heavier are left out.", "These are the figures of the magnetic order that is given, and can change much with that order.", "The remaining notes are on the crystal's structure and ground state.", "r²SCAN puts the magnetic metals Cr, Fe and Co too low in energy beside many of their compounds, so one that has been made can seem unstable, most of all where that element is among its competing phases.", "r²SCAN can give a metal moments that are too large, or that the real one lacks, and can choose the wrong order."], "structure": {"cell": {"a": 8.19, "b": 3.594, "c": 7.703, "beta": 109.32}, "sites": [["Fe", "2a", 0, 0, 0], ["Ni", "4i", 0.0039, 0, 0.6837], ["Ni", "4i", 0.3316, 0, 0.1029], ["Ni", "4i", 0.343, 0, 0.791], ["Pt", "4i", 0.3324, 0, 0.4331]], "relaxed_in": "r²SCAN", "starting_structure": "a calculated one from the Alexandria database"}, "values": {"plasma_frequency_eV": 4.8, "rms_fermi_velocity_1e5_m_per_s": 3.52, "resistivity_times_mean_free_path_1e-16_ohm_m2": 10.6, "lowest_plasma_frequency_eV": 4.45, "highest_plasma_frequency_eV": 5.12, "resistivity_times_mean_free_path_along_best_axis_1e-16_ohm_m2": 9.53, "resistivity_times_mean_free_path_along_worst_axis_1e-16_ohm_m2": 11.8, "spin_polarisation_of_current_percent": 60}, "ground_state": {"method": "r²SCAN", "program": "dft", "energy_above_hull_meV_per_atom": 58, "magnetic_order": "ferromagnetic"}, "notes_on_the_results": {"notes": ["The plasma frequency is 5.12 eV at 18° from c, 4.79 at 18° from the normal to the bc plane and 4.45 along b, with a root mean square of 4.80.", "The resistivity times λ is 9.53 × 10⁻¹⁶ Ω m² at 3° from [10−1], 10.6 at 6° from [101] and 11.8 along b, with a harmonic mean of 10.6.", "The mean plasma frequency is 4.29 eV for the majority spin and 2.14 eV for the minority spin, which add in squares. In these sums the two spins have 0.15 and 0.69 states per eV and atom, with root-mean-square velocities of 7.47 and 1.73 × 10⁵ m/s. With one relaxation time, the current's spin polarisation is 60%, in favour of the majority spin."]}, "run_times": {"this_property": ["r²SCAN single point with band energies, 20 runs (9 atoms, 864 k-points, spin-polarised): from 27 s (bands at 184 k-points) to 47 s (bands at 396 k-points) on 16 vCPUs (AMD EPYC), summing to 12 min.", "BoltzTraP2, band interpolation and Boltzmann transport, 3 runs (9 atoms): from 35 s (16 bands, 184 irreducible k-points) to 40 s (17 bands, 516 irreducible k-points) on 4 vCPUs (AMD EPYC), summing to 1.8 min.", "BoltzTraP2, band interpolation and Boltzmann transport (9 atoms, 17 bands, 3,958 irreducible k-points): 95 s on 32 vCPUs (AMD EPYC).", "Together these used 4.1 vCPU-hours."]}}